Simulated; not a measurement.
{"formula": "Al5C3N", "space_group": "P6_3mc", "property": "point defect", "of": {"defect": "interstitial H"}, "method": {"name": "HSE06 supercell at one k-point, with the atoms held where r²SCAN left them after a search in PBEsol, and corrected for its size", "program": "VASP 6.6.1, with our DFT code for the band gap and the permittivities, and pydefect 0.10.1 for the correction", "known_error": "Hydrogen's levels were 0.09 eV from measured ones on average in eight semiconductors."}, "notes": ["Charges from +1 to −1 were calculated, in a supercell of 126 atoms whose images lie 8.7 Å apart. There, at one mean-value k-point, away from Γ, VASP relaxed eleven defect structures with PBEsol, and then, with r²SCAN, the best at each charge that the defect held. A relaxation stops, often at its first step in the second functional, once it is predicted to gain under 4 meV more in the first or 8 meV in the second, and that gain is counted. One that runs out of steps may have up to 50 meV left. The size correction (after Kumagai and Oba) uses a static permittivity of 13.8 to 14.4 by axis.", "Only its likeliest places were calculated, so a lower one may have been missed. Only the nearest neighbours are listed, so longer bonds may be left out.", "The remaining notes are on the crystal's structure and ground state.", "A real form can lie above another if it is made at high pressure or temperature. DFT can also misrank two forms, as r²SCAN puts rutile above anatase, and hcp Co above bcc.", "The gap in r²SCAN is typically 20 to 30% too narrow, by our tests."], "caution": "Some of these results are doubtful; see the notes after them.", "structure": {"cell": {"a": 3.289, "c": 21.682}, "sites": [["Al", "2a", 0, 0, 0], ["Al", "2a", 0, 0, 0.1883], ["Al", "2b", "1/3", "2/3", 0.0846], ["Al", "2b", "1/3", "2/3", 0.3028], ["Al", "2b", "1/3", "2/3", 0.8946], ["C", "2a", 0, 0, 0.0985], ["C", "2a", 0, 0, 0.3455], ["C", "2b", "1/3", "2/3", 0.9817], ["N", "2b", "1/3", "2/3", 0.218]], "relaxed_in": "r²SCAN", "starting_structure": "a measured one from the Crystallography Open Database"}, "values": {"host_band_gap_eV": 1.63, "stable_charges": null, "transition_levels": [{"charges": "+1/-1", "above_valence_band_eV": null, "below_conduction_band_eV": null}]}, "ground_state": {"method": "r²SCAN", "program": "our DFT code", "energy_above_hull_meV_per_atom": 55, "magnetic_order": "none"}, "notes_on_the_results": {"notes": ["VASP then ran HSE06 on two of the defect's structures and on the perfect cell, with the atoms held. Those are the states that were stable in r²SCAN or might become so, and the hybrid hasn't tested any other charge. The valence-band top is the perfect cell's highest level, moved by r²SCAN's step from its k-point to the true top, and the gap of 1.6 eV is HSE06's by our DFT code.", "As the Fermi level rises through the gap, the defect's charge seems to go from +1 to −1. (+1/−1) isn't settled: at a charge of 0, not every starting structure settled in the search for a distortion that traps its electron. Whatever that state's energy, the charges +1 and −1 cross 1.05 eV above the valence-band top and 0.58 eV below the conduction-band bottom, so the donor level is at least that deep. The charge of −1 may not be stable at all, since the state at a charge of 0 may lie lower.", "Counting from the valence-band top, the study from r²SCAN's energies, in the same gap, has (+1/−1) unsettled at 1.09 eV.", "At a charge of +1, it has 1 C at 1.12 Å. At a charge of −1, it has 3 Al at 1.79 Å.", "Not every starting structure settled in the search for a distortion that traps an electron at a charge of +1, so a lower state at a charge of 0 may have been missed.", "The remaining notes are on the crystal's structure and ground state.", "Another structure of this formula, one from the Materials Project in space group P6_3/mmc, lies 9 meV per atom below the crystal."]}, "run_times": {"this_property": ["Our DFT code, r²SCAN single point (18 atoms, 98 k-points): 10 s on 4 vCPUs (AMD EPYC).", "Our DFT code, HSE06 single point (18 atoms, 128 k-points): 36 s on 16 vCPUs (AMD EPYC).", "Our DFT code, r²SCAN single point with band energies (18 atoms, 162 k-points, bands at 4 k-points): 32 s on 4 vCPUs (Intel Xeon).", "Our DFT code, r²SCAN DFPT Γ-point phonons, permittivity and Born charges with their ground state (18 atoms, 128 k-points, further k-points of its own for the field's response): 39 s on 16 vCPUs (AMD EPYC).", "pydefect, finite-size charge corrections, 13 runs: 2 to 5 s each on 4 vCPUs (AMD EPYC), summing to 41 s.", "Its runs, timed or not, include those on the perfect crystal, and the semilocal search for the defect's structures."]}}